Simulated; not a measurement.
{"material": "amorphous Sn₆₀Zn₃₃Al₇ oxide", "nominal_atomic_percent": {"Al": 2.66, "O": 62.05, "Sn": 22.77, "Zn": 12.52}, "how_its_cells_were_made": "The learned potential PET-MAD-S 1.6 cooled 6 melts of about 100 atoms (starting temperature 3000 to 3600 K) at 66 to 240 K/ps, with its pressure corrected to DFT's, to 45% of their starting temperature, and then to 300 K in a few ps. VASP, in r²SCAN+rVV10 without spin, then relaxed each glass's atoms and volume at 0 K. Springs kept the hot anions from pairing. So fast a quench leaves more disorder than a real glass has, and the composition may really crystallise or unmix.", "cell": "Number 4 of 6. One cell's values scatter about the glass's.", "atoms_in_the_cell": {"Al": 2, "O": 61, "Sn": 23, "Zn": 12}, "structure": {"method": "A learned potential's quench, last relaxed in r²SCAN+rVV10 by our DFT code.", "cubic_cell_side_angstrom": 10.608, "positions_angstrom": {"Al": [[1.25, 4.48, 8.46], [0.01, 5.27, 3.33]], "O": [[8.29, 9.21, 4.75], [6.94, 6.78, 9.84], [6.85, 4.25, 9.3], [9.59, 0.39, 7.96], [6.56, 6.91, 4.99], [3.94, 7.94, 4.4], [3.0, 10.43, 5.67], [8.88, 5.32, 0.05], [8.22, 9.92, 10.34], [4.29, 10.53, 7.96], [3.32, 8.16, 9.16], [7.45, 0.45, 1.98], [7.24, 9.81, 7.72], [3.41, 6.41, 2.07], [0.06, 0.77, 5.21], [10.17, 8.73, 6.89], [9.12, 2.11, 10.18], [1.63, 1.47, 2.3], [3.28, 0.39, 0.58], [8.23, 8.01, 1.91], [4.95, 2.18, 6.57], [5.41, 8.79, 10.55], [1.95, 8.07, 6.69], [6.32, 3.77, 4.13], [5.82, 9.25, 2.9], [2.76, 9.64, 2.92], [4.75, 5.34, 10.6], [2.88, 3.19, 8.16], [9.57, 2.32, 2.19], [8.82, 4.79, 3.27], [10.51, 2.86, 7.35], [4.19, 4.98, 5.07], [10.24, 7.95, 9.71], [0.4, 3.81, 4.42], [5.34, 7.68, 7.25], [10.51, 6.9, 2.46], [0.78, 8.67, 4.35], [7.32, 5.07, 6.73], [8.17, 7.5, 7.62], [1.57, 0.5, 7.77], [3.37, 3.78, 2.75], [9.7, 6.58, 4.99], [5.89, 10.19, 5.5], [1.56, 6.03, 4.17], [0.79, 4.61, 1.77], [0.79, 3.34, 9.77], [5.61, 1.87, 9.26], [2.76, 2.5, 5.22], [6.87, 3.31, 1.32], [0.37, 0.31, 10.51], [3.47, 3.17, 0.25], [7.61, 2.07, 7.36], [1.99, 5.62, 9.76], [4.69, 1.22, 3.35], [10.18, 5.59, 8.05], [4.61, 5.38, 8.08], [8.15, 1.73, 4.59], [10.21, 10.02, 2.3], [6.24, 6.0, 2.29], [1.67, 8.28, 1.09], [1.68, 5.24, 6.84]], "Sn": [[7.86, 3.06, 3.05], [2.61, 4.92, 0.99], [6.88, 9.26, 1.16], [1.54, 10.23, 1.43], [3.51, 1.95, 1.86], [4.28, 9.96, 4.13], [2.23, 7.65, 3.12], [1.04, 9.82, 6.04], [3.08, 1.53, 6.97], [9.26, 1.7, 6.32], [9.59, 8.36, 3.48], [6.86, 5.18, 0.61], [4.96, 7.05, 9.41], [8.22, 5.67, 8.53], [7.03, 8.5, 6.2], [4.61, 3.65, 9.2], [9.23, 0.66, 1.01], [0.35, 6.82, 6.53], [5.46, 5.78, 6.34], [2.22, 4.38, 5.1], [6.07, 0.8, 7.45], [0.24, 1.62, 8.95], [9.06, 9.15, 8.6]], "Zn": [[4.87, 2.66, 4.72], [8.06, 5.49, 4.92], [7.48, 2.44, 9.39], [4.05, 10.0, 9.82], [7.26, 0.07, 3.93], [1.57, 7.55, 9.88], [0.43, 2.03, 3.66], [3.65, 8.75, 7.18], [9.63, 7.09, 0.72], [5.48, 7.38, 3.3], [4.95, 4.83, 3.1], [10.09, 3.75, 0.6]]}}, "density": {"method": "The volume that VASP's r²SCAN+rVV10 gave after the learned potential's quench.", "known_error": "It was 4% from the measured density (root mean square) in 45 oxide glasses and dense films.", "g_per_cm3": 6.32}, "thermal_conductivity": {"method": "Calculated by the harmonic theory of Allen and Feldman, in r²SCAN+rVV10 without spin, by our plane-wave PAW DFT code. That relaxed the cell's atoms again at its volume, to 0.003 eV/Å, and found its force constants by perturbation theory, at 500 eV and Γ. They were interpolated to 4×4×4 wavevectors, with the long-ranged forces of the Born charges. A mode's diffusivity sums its couplings to the others by the heat flux, and we gave that sum's delta function a Gaussian's standard deviation of 1.1 meV, which is four spacings of the lower half of the modes. The modes have Bose–Einstein statistics, and the structure is frozen at every temperature. Anharmonicity, the long free paths of sound waves, any electrons' heat and a film's interfaces are left out.", "known_error": "It usually reads low, and it failed its check on films. For about 55 bulk oxide glasses at room temperature, it gave a median 0.8 of the measured value, and 0.65 to 1.1 for eight in ten. About a quarter of those were measured as diffusivities, which we multiplied by our own heat capacities. For 19 oxide and nitride films the median was 0.8 too, but that range was 0.5 to 1.6, and it predicted the changes between one laboratory's films no better than assuming none. In–Zn and In–Ga–Zn oxides read 0.45 to 0.75, and no oxide of Hf or Zr could be checked. Other temperatures are nearly unchecked, and the cold values can be much lower still, as Si₃N₄'s was at 100 K.", "at_300_k_w_per_m_k": 0.823, "along_x_y_and_z_at_300_k_w_per_m_k": [0.823, 0.84, 0.805], "by_temperature_w_per_m_k": {"100 K": 0.442, "150 K": 0.591, "200 K": 0.696, "250 K": 0.771, "300 K": 0.823, "400 K": 0.887, "500 K": 0.922, "600 K": 0.943}}, "dielectric_response": {"method": "Perturbation theory in r²SCAN+rVV10 by our DFT code, on a shifted 2×2×2 mesh, with the ions' part from the harmonic modes at Γ. One soft mode can dominate that part in a cell.", "known_error": "These weren't themselves checked against measurements. In 356 oxide cells both constants were a median 2% above those of a method in VASP, whose static constant erred by about 25% against measured oxides. That one was 1.6 to 1.8 times too high for five of nine films with much La or Zr, and only 0.4 to 0.6 of the four highest measured constants, those of Nb₂O₅, SrTa₂O₆, LaLuO₃ and a bismuth borate.", "electronic_dielectric_constant": 4.27, "static_dielectric_constant": 14.4, "mean_born_charges_e": {"Al": 3.24, "O": -2.06, "Sn": 4.04, "Zn": 2.21}}, "notes_on_the_results": {"remarks": ["1 of the 6 melts showed Bragg peaks at first, and ended amorphous only when cooled again, faster."]}, "run_times": ["r²SCAN+rVV10 relaxation, perturbation theory with a field and Allen–Feldman sums in our DFT code (98 atoms): 592 s on 16 vCPUs (AMD EPYC)."]}